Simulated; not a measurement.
{"formula": "Ba2YCu3O6", "space_group": "P4/mmm", "property": "band gap and magnetic moments under pressure", "method": {"name": "r²SCAN, from cells of slightly less and more volume with the shape and atoms relaxed, at 0 K", "program": "dft", "known_error": "In our tests of r²SCAN on nine mostly stiff crystals without moments, the gap's dE/d ln V was on average 1.0 eV from the measured one and its dE/dP 7 meV per GPa, though a soft crystal's error per GPa can be many times that, and those tests say nothing of a magnet's slopes."}, "notes": ["The remaining notes are on the crystal's structure and ground state.", "r²SCAN can choose the wrong magnetic order, or give one to a crystal that really has none."], "caution": "The crystal's structure or ground state is in some doubt; see the notes after the results.", "values": {"gap_slope_with_pressure_meV_per_GPa": 53.0, "gap_slope_with_log_volume_eV": -5.08, "least_direct_gap_slope_with_log_volume_eV": -6.39, "log_moment_slope_with_log_volume": -0.05, "hydrostatic_bulk_modulus_GPa": 95.8}, "measured": ["Measured: bulk modulus 125 GPa (tetragonal, high-pressure X-ray diffraction)."], "structure": {"cell": {"a": 3.846, "c": 11.898}, "sites": [["Ba", "2g", 0, 0, 0.3061], ["Y", "1a", 0, 0, 0], ["Cu", "1d", 0.5, 0.5, 0.5], ["Cu", "2h", 0.5, 0.5, 0.1352], ["O", "2h", 0.5, 0.5, 0.3489], ["O", "4i", 0, 0.5, 0.1205]], "relaxed_in": "r²SCAN", "starting_structure": "a calculated one from the Materials Project"}, "ground_state": {"method": "r²SCAN", "program": "dft", "energy_above_hull_meV_per_atom": 0, "band_gap_eV": 0.15, "magnetic_order": "antiferromagnetic"}, "notes_on_the_results": {"notes": ["With 1% less and more volume (steps of 0.01 in ln V), and the shape and atoms relaxed, in the same magnetic order, the pressure changes by +0.99 and −0.93 GPa, which is a bulk modulus of 95.8 GPa. Each 1% of volume changes a by 0.18% and c by 0.64%.", "The r²SCAN gap changes by +52 meV when squeezed and by −49 meV when stretched, so dE/d ln V is −5.08 eV and dE/dP is 53.0 meV per GPa.", "The least direct gap changes by +65 meV when squeezed and by −62 meV when stretched, so its dE/d ln V is −6.39 eV and its dE/dP is 66.7 meV per GPa.", "The integral of the spin density's size, which is 0.11 μB per atom, changes by −0.02% when squeezed and by −0.13% when stretched, so d ln m/d ln V is −0.05.", "The remaining notes are on the crystal's structure and ground state.", "Without a U, the gap in r²SCAN of a compound with moments on an open d shell can be several times too narrow."]}, "run_times": {"this_property": ["r²SCAN relaxation in a fixed cell, 5 runs (24 atoms, 100 k-points, spin-polarised): from 19 s (1 step) to 41 s (6 steps) on 16 vCPUs (AMD EPYC), summing to 2.5 min.", "r²SCAN single point with band energies, 3 runs (24 atoms, 100 k-points, spin-polarised): from 21 s to 31 s (both of those: bands at 59 k-points) on 16 vCPUs (AMD EPYC), summing to 76 s.", "Together these used 59 vCPU-minutes."]}}